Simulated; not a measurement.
{"formula": "NiInTiS3", "space_group": "P2_1/m", "property": "magnetic moments under pressure", "method": {"name": "r²SCAN, from cells of slightly less and more volume with the shape and atoms relaxed, at 0 K", "program": "dft", "known_error": "In our tests of r²SCAN on three strongly magnetic metals, the net moment's fall with pressure was within 12% of the measured one in two of them, but three times too small in YFe₂, and in 29 crystals whose d ln m/d ln V was 1 or more, another meta-GGA found no magnetic order in half, and typically differed by a factor of two in the rest."}, "notes": ["The remaining notes are on the crystal's structure and ground state.", "Without a U, r²SCAN can turn an insulating sulfide or selenide with moments into a metal, as r²SCAN did GaV₄S₈ in our tests, though most such metals had no gap in HSE06 either."], "caution": "The crystal's structure or ground state is in some doubt; see the notes after the results.", "values": {"log_moment_slope_with_log_volume": 10.8, "hydrostatic_bulk_modulus_GPa": 30.8}, "structure": {"cell": {"a": 8.193, "b": 3.529, "c": 8.726, "beta": 112.16}, "sites": [["Ni", "2e", 0.0866, 0.25, 0.099], ["In", "2e", 0.2374, 0.25, 0.7374], ["Ti", "2e", 0.6947, 0.25, 0.6665], ["S", "2e", 0.1162, 0.25, 0.3644], ["S", "2e", 0.5313, 0.25, 0.3555], ["S", "2e", 0.7865, 0.25, 0.9608]], "relaxed_in": "r²SCAN", "starting_structure": "a calculated one from the Alexandria database"}, "ground_state": {"method": "r²SCAN", "program": "dft", "energy_above_hull_meV_per_atom": 85, "magnetic_order": "antiferromagnetic", "kind_of_order_is_decided_in_this_method": false}, "notes_on_the_results": {"notes": ["With 2% less and more volume (steps of 0.02 in ln V), and the shape and atoms relaxed, in the same magnetic order, the pressure changes by +0.65 and −0.59 GPa, which is a bulk modulus of 30.8 GPa. Each 1% of volume changes a by 0.52%, b by 0.13% and c by 0.51%, and the angles too.", "The integral of the spin density's size, which is 0.09 μB per atom, changes by −26.37% when squeezed and by +16.97% when stretched, so d ln m/d ln V is 10.83.", "The remaining notes are on the crystal's structure and ground state.", "The magnetic order is undecided, since the lowest states are too close to rank with confidence. DFT often gives a metal weak moments that the real one lacks, so this one's may not be real."]}, "run_times": {"this_property": ["r²SCAN relaxation in a fixed cell, 9 runs (24 atoms, 210 k-points, spin-polarised): from 2.6 min (5 steps) to 8.5 min (6 steps) on 16 vCPUs, summing to 45 min."]}}